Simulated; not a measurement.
{"formula": "MgCdZn2Te4", "space_group": "I-42m", "property": "point defect", "of": {"defect": "Co on Mg's site"}, "method": {"name": "HSE06 supercell at one k-point, with the atoms held where r²SCAN+rVV10 left them after a search in PBEsol, and corrected for its size", "program": "VASP 6.6.1, with our DFT code for the band gap and the permittivities, and pydefect 0.10.1 for the correction", "known_error": "Twelve levels of V to Ni in five semiconductors, none an oxide or halide, lay 0.2 eV too near the valence band on average and up to 0.75."}, "notes": ["Charges from +3 to −3 were calculated, in a supercell of 48 atoms whose images lie 11.7 Å apart. There, at one mean-value k-point, away from Γ, VASP relaxed 37 defect structures with PBEsol, and then, with r²SCAN+rVV10, the best at each charge that the defect held. A relaxation stops, often at its first step in the second functional, once it is predicted to gain under 4 meV more in the first or 8 meV in the second, and that gain is counted. One that runs out of steps may have up to 50 meV left. The size correction (after Kumagai and Oba) uses a static permittivity of 9.5 to 9.6 by axis.", "Where Co has a partly filled d or f shell, its levels are less sure, since its structures and spins come from semilocal functionals, and a hybrid too can misplace such a shell.", "Only the nearest neighbours are listed, so longer bonds may be left out.", "The remaining notes are on the crystal's structure and ground state.", "The gap in r²SCAN+rVV10 is typically 20 to 30% too narrow, by our tests.", "With spin–orbit coupling a gap in r²SCAN+rVV10 is usually too narrow, so it needn't be nearer the real one than the gap without."], "structure": {"cell": {"a": 6.249, "c": 12.684}, "sites": [["Mg", "2a", 0, 0, 0], ["Cd", "2b", 0, 0, 0.5], ["Zn", "4d", 0, 0.5, 0.25], ["Te", "8i", 0.2469, 0.2469, 0.134]], "relaxed_in": "r²SCAN+rVV10", "starting_structure": "a calculated one from the Alexandria database"}, "values": {"host_band_gap_eV": 2.24, "stable_charges": [0, -1], "transition_levels": [{"charges": "0/-1", "above_valence_band_eV": 1.8, "below_conduction_band_eV": 0.44}]}, "ground_state": {"method": "r²SCAN+rVV10", "program": "our DFT code", "energy_above_hull_meV_per_atom": 17, "magnetic_order": "none"}, "notes_on_the_results": {"notes": ["VASP then ran HSE06 on four of the defect's structures and on the perfect cell, with the atoms held. Those are the states that were stable in r²SCAN or might become so, with any other spin that lay lowest in PBEsol but that neither of the two could hold, and the hybrid hasn't tested any other charge. The valence-band top is the perfect cell's highest level, moved by r²SCAN's step from its k-point to the true top, and the gap of 2.2 eV is HSE06's by our DFT code. These values leave out spin–orbit coupling, which narrows the ground state's gap by 0.27 eV.", "As the Fermi level rises through the gap, the defect's charge goes from 0 to −1. (0/−1) lies 1.80 eV above the valence-band top and 0.44 eV below the conduction-band bottom. No positive state was found to be stable in the gap.", "Counting from the valence-band top, the study from r²SCAN+rVV10's energies, in the same gap, has (0/−1) at 1.62 eV.", "At a charge of 0, with three unpaired electrons and 93% of the atoms' spin on one Co, it has 4 Te at 2.62 Å, where Mg had 4 Te at 2.77 Å. At a charge of −1, with two unpaired electrons and 98% of the atoms' spin on one Co, it has 4 Te at 2.58 to 2.62 Å, where Mg had 4 Te at 2.77 Å.", "In HSE06 some of the charge is in a band at a charge of +3, so that state is left out."]}, "run_times": {"this_property": ["Our DFT code, r²SCAN single point, 2 runs (8 atoms): 4 s (36 k-points) and 11 s (147 k-points) on 4 vCPUs.", "Our DFT code, r²SCAN single point with band energies, 2 runs (8 atoms, 36 k-points): 6 s (bands at 17 k-points) and 15 s (bands at 39 k-points) on 4 vCPUs (AMD EPYC).", "Our DFT code, HSE06 single point with band energies (8 atoms, 75 k-points, bands at 3 k-points): 95 s on 16 vCPUs (AMD EPYC).", "Our DFT code, r²SCAN single point with band energies (8 atoms, 75 k-points, bands at 4 k-points): 10 s on 4 vCPUs (AMD EPYC).", "Our DFT code, r²SCAN DFPT Γ-point phonons, permittivity and Born charges with their ground state (8 atoms, 75 k-points, 6×6×6 k-mesh for the density and further k-points of its own for the field's response): 44 s on 16 vCPUs (AMD EPYC).", "pydefect, finite-size charge corrections, 46 runs: 2 to 4 s each on 4 vCPUs (AMD EPYC), summing to 2.1 min.", "Its runs, timed or not, include those on the perfect crystal, and the semilocal search for the defect's structures."]}}